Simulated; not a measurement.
{"formula": "AuNpO2(TeO3)2", "space_group": "C2/m", "property": "relaxed structure and formation energy", "method": {"name": "r²SCAN+rVV10", "program": "dft", "known_error": "On compounds of Pa to Cm in our tests, with or without rVV10, it missed over 50 measured formation enthalpies by 0.07 to 0.08 eV per atom and 147 volumes by 2.2% on average."}, "notes": ["DFT took every step of the relaxation. No distortion of lower symmetry was looked for, except any that an order of spins or orbitals brings, so the crystal may be unstable against one.", "The values with spin–orbit coupling rest on a further run, with no atom moved. All the others leave it out. With Pa to Cm we haven't tested the coupling's effect on the formation energy against measurement, and it can differ much between functionals and between programs.", "The hull is built from a list of measured and predicted phases of these elements, in the same method. Most of those were relaxed by a learned potential and then loosely by DFT, which in a few left the potential's cell as it was.", "In our tests the cohesive energies of 22 transition metals missed by 0.4 eV per atom on average, and a compound carries its elements' errors in proportion.", "In our tests the cohesive energies of Th to Cm missed by up to 1 eV per atom.", "A label such as O1 counts that element's sites, in the structure's order.", "The formation energy is relative to fcc Au, α-Np, trigonal Te and O₂ molecules.", "Our list of phases has no other structure of this formula, so none was compared.", "Neptunium has no stable isotope, so this crystal is radioactive.", "Its two gaps alone don't show whether spin–orbit coupling has inverted the bands.", "Where empty 5f levels set the gap, that in r²SCAN+rVV10 can be far narrower than a hybrid functional's, and we haven't tested it against measurement.", "With spin–orbit coupling a gap in r²SCAN+rVV10 is usually too narrow, unless the bands are inverted, so it needn't be nearer the real one than the gap without."], "caution": "Some of these results are doubtful; see the notes after them.", "structure": {"cell": {"a": 11.865, "b": 5.707, "c": 5.989, "beta": 111.23}, "sites": [["Au", "2a", 0, 0, 0], ["Np", "2d", 0, 0.5, 0.5], ["Te", "4i", 0.2314, 0, 0.7479], ["O", "4i", 0.1705, 0, 0.996], ["O", "4i", 0.4659, 0, 0.1879], ["O", "8j", 0.1363, 0.2355, 0.5448]], "relaxed_in": "r²SCAN+rVV10", "before_relaxation": {"source": "a calculated one from the Alexandria database", "space_group": "C2/m", "cell": {"a": 12.125, "b": 5.845, "c": 6.553, "beta": 110.41}, "sites": [["Au", "2a", 0, 0, 0], ["Np", "2d", 0, 0.5, 0.5], ["Te", "4i", 0.2242, 0, 0.7581], ["O", "4i", 0.1672, 0, 0.9925], ["O", "4i", 0.4933, 0, 0.2216], ["O", "8j", 0.1348, 0.2369, 0.574]]}}, "values": {"formation_energy_eV_per_atom": -1.484, "energy_above_hull_meV_per_atom": 151, "cohesive_energy_eV_per_atom": 4.53, "band_gap_eV": 0.37, "gap_is_direct": false, "least_direct_gap_eV": 0.39, "density_g_per_cm3": 7.18, "volume_Å3_per_atom": 15.75, "magnetic_order": "none", "formation_energy_with_spin_orbit_eV_per_atom": -1.492, "band_gap_with_spin_orbit_eV": 0.22, "least_direct_gap_with_spin_orbit_eV": 0.22, "dimensions_of_bonding": 2, "is_polar": false, "nearest_neighbours_Å": {"Np–O": 1.76, "Te–O": 1.87, "Au–O": 2.03}, "neighbours": {"Au": "2 O at 2.03 Å (180° apart)", "Np": "6 O (2 at 1.76 and 4 at 2.16 Å, the nearest two 180° apart) [NpO₆ octahedron, uneven bonds]", "Te": "3 O (1 at 1.87 and 2 at 1.89 Å) [TeO₃ trigonal pyramid]", "O1": "1 Te at 1.87 Å and 1 Au at 2.03 Å (Te–O–Au 133°)", "O2": "1 Np at 1.76 Å", "O3": "1 Te at 1.89 Å and 1 Np at 2.16 Å"}, "lowest_mixture_of_other_formulas": [{"formula": "NpTeO5", "space_group": "Pbcm", "share_of_atoms": 0.583, "formation_energy_eV_per_atom": -2.223, "structure_is_by_analogy": true}, {"formula": "TeO3", "space_group": "R-3c", "share_of_atoms": 0.333, "formation_energy_eV_per_atom": -1.014, "structure_is_from": "the Materials Project"}, {"formula": "Au", "share_of_atoms": 0.083}], "energy_above_that_mixture_meV_per_atom": 151}, "notes_on_the_results": {"notes": ["With a gap as narrow as this crystal's, r²SCAN+rVV10 can put the wrong valley lowest, as it does in Ge.", "Through its 6 O, Np shares corners with 4 Te. Through its 3 O, Te shares corners with 2 Np. That count leaves out Au.", "The strongest bonds, judged by their lengths, form layers, and the shortest contact between those is O–O at 2.94 Å.", "Started from a learned potential's guess instead, DFT relaxes the crystal into another form, which isn't clearly lower.", "No lower state came from starting with parallel or opposed spins.", "The band gap is indirect, from the zone-boundary point k = (0.5, 0.5, −0.5) to a point near k = (0.45, 0, −0.11). The least direct gap lies at the zone-boundary point k = (0.5, 0.5, −0.5). Here k is in the reciprocal axes of the conventional cell."]}, "run_times": {"relaxation_and_ground_state": ["The learned potential PET-OMat, first guess at the structure, which DFT may not use (12 atoms): 11 s on 4 vCPUs (AMD EPYC).", "r²SCAN+rVV10 single point, 10 runs (12 atoms): from 25 s (72 k-points, light settings) to 89 s (45 k-points, spin-polarised) on 4 vCPUs (Intel Xeon), summing to 8.1 min.", "r²SCAN+rVV10 single point, 15 runs: from 17 s (12 atoms, 240 k-points) to 3.0 min (24 atoms, 36 k-points, spin-polarised, light settings) on 16 vCPUs, summing to 18 min.", "r²SCAN+rVV10 relaxation, 7 runs (12 atoms): from 17 s (96 k-points, 2 steps) to 3.8 min (72 k-points, 27 steps) on 16 vCPUs (Intel Xeon), summing to 8.0 min.", "r²SCAN+rVV10 single point with band energies, 2 runs (12 atoms, 128 k-points): 20 s (bands at 55 k-points) and 25 s (bands at 222 k-points) on 16 vCPUs (Intel Xeon).", "r²SCAN+rVV10+SOC single point with band energies, 2 runs (12 atoms, 72 k-points): 84 s (bands at 12 k-points) and 5.7 min (with a search for the band edges over many further k-points) on 16 vCPUs (Intel Xeon).", "Together these used 9.5 vCPU-hours."]}}